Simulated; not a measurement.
{"material": "amorphous SiO₂/largely crystalline HfO₂ with an oxide layer of 50% Ag and 50% Dy", "family": "dipole layers between amorphous silica and largely crystalline hafnia", "design": {"dopant": "Ag", "codopant": "Dy", "share": 50}, "added_cations_1e14_per_cm2": {"Ag": 3.63, "Dy": 3.63}, "method": "Learned potentials made this structure. NEP89 quenched the two films, and PET-MAD relaxed them, and then, with every mass set to 25 u, melted the middle of the stack at 5000 K, held it at 3200 K for 4.5 ps, cooled it to 1400 K in 9 ps and then to 100 K, and relaxed it. r²SCAN in our DFT code at 500 eV (PAW, Γ point, dipole correction) then relaxed it for up to 12 steps, towards 0.12 eV/Å. Atoms tagged 0 stayed where the potentials put them, and those tagged 2 moved as one body. The undoped stacks' and crystalline oxides' values were calculated beforehand in our DFT code, with the same PAW files. A threshold shift is the vacuum step of a blank, which is the same stack with a layer of HfO₂, less this stack's. The learned potential is poor for open 4f shells, so it melted Y in place of Dy, and only the DFT relaxation tells the two apart. There Dy is trivalent, with its 4f electrons held in the core, so their levels are left out of the gap.", "check_against_measurements": "This method missed its check: for six elements, differences between mean shifts were 0.32 V off, where 0.25 was allowed and predicting no change gives 0.44. That supports a large change's direction, and not its size. The other quantities are unchecked. No measured shift was compared for Ag. Measured with Dy alone, in other stacks: about −0.25 V from a 1 nm cap, of which an unknown share reached the interface (Van Elshocht et al., Journal of Vacuum Science and Technology B 27, 209, 2009).", "limits": "There is no silicon channel, gate metal or fixed charge, and the layer was put at the interface by hand. The potentials have no explicit long-range electrostatics. PET-MAD's energies favour large dipoles more than r²SCAN's do, so it probably exaggerates differences between layers. The slab's free faces can set its gap. The melt's height is fixed by an assumed volume for each oxide, which the added thickness mostly repeats.", "note": "This is one small glass. Its step scatters from glass to glass by 0.6 to 1.2 V, depending on the layer, so only the mean of many is a prediction. A state's shares are as our DFT code divides it among the atoms, and another division would give other shares.", "caution": "Some of these results are doubtful; see the notes after them.", "zero_of_the_shifts": "The blank only adds HfO₂ to HfO₂, which should shift nothing, yet its vacuum step lies 0.26 ± 0.05 V from that of the stack with no layer, for an unknown cause. So the zero of these shifts is unsure by about that much, and those from the blank were mostly more negative than the measured ones.", "threshold_shift_of_all_cells_V": {"mean": -0.834, "standard_error": 0.084, "cells": 120, "mean_from_the_stack_with_no_layer": -0.566}, "r2SCAN": {"vacuum_step_hafnia_less_silica_eV": -2.075, "slab_gap_eV": 2.362, "highest_filled_state_shares": {"O": 0.47, "Si": 0.03, "Hf": 0.01, "Dy": 0.0, "Ag": 0.5}, "lowest_empty_state_shares": {"O": 0.49, "Si": 0.04, "Hf": 0.09, "Dy": 0.02, "Ag": 0.36}, "threshold_shift_V": 0.43, "largest_force_left_eV_per_angstrom": 0.109, "dopants": {"Ag": {"effective_coordination_number": 2.55, "oxygen_bond_angstrom": 2.245, "share_of_its_oxygens_on_Si": 0.88, "share_of_its_oxygens_on_Hf": 0.25}, "Dy": {"effective_coordination_number": 4.87, "oxygen_bond_angstrom": 2.238, "share_of_its_oxygens_on_Si": 0.38, "share_of_its_oxygens_on_Hf": 0.69}}, "Si_O_Si_bridges": 40, "oxygens_on_one_Si": 15, "O_O_bonds": 0}, "structure_from_the_learned_potentials": {"cell_angstrom": [10.5, 10.5, 29.0], "elements": "O Si Si O O Si Si O O Si O O Si O O O O O Si O O O O O O O O O Si O O Si O O O Si Si O O O Si O O O Si O O Si O O Si Si Si O Si O O O O Si O O Si Si Si O Si Si O O O O O O Hf O Hf Hf O O O O Hf Hf O Hf O O O O O O Hf Hf O O Hf Hf O O Hf O O Hf Hf O O O O Hf Hf O O Hf O O Hf O O O O O Hf O O Hf O Hf O Hf O O O O Hf O O O Hf O O O O Hf O Dy Dy O O Ag O Dy O Ag Ag O O O Dy Ag", "tags": "0111010000010110100011110101010100000000111101111010001110010101110110011122112221212211122212112211221222211112112111221212121112222212112211211111111111111111", "positions_angstrom": [[0.079, 10.281, 7.779], [9.547, 2.648, 10.454], [4.085, 8.166, 12.581], [0.76, 3.401, 9.982], [1.404, 2.57, 7.575], [6.992, 3.835, 9.035], [5.028, 10.358, 7.143], [2.867, 2.865, 5.465], [10.083, 4.404, 7.799], [9.795, 4.608, 6.187], [2.537, 8.238, 8.548], [8.462, 3.355, 9.565], [1.362, 2.436, 5.954], [8.412, 7.827, 12.013], [5.281, 0.817, 11.024], [9.0, 10.304, 5.62], [8.68, 9.395, 9.69], [5.268, 10.115, 8.722], [1.043, 3.939, 8.375], [8.203, 4.44, 5.836], [8.035, 10.294, 12.341], [5.461, 7.818, 13.359], [1.342, 2.126, 12.247], [0.602, 8.764, 10.416], [4.459, 1.349, 6.84], [2.248, 3.338, 14.365], [0.972, 0.906, 5.563], [4.061, 9.07, 11.197], [0.024, 10.211, 6.142], [2.362, 4.513, 11.748], [4.045, 9.175, 6.61], [4.849, 2.362, 10.896], [6.815, 3.069, 7.619], [0.403, 8.743, 5.62], [2.076, 5.134, 7.98], [9.358, 0.05, 8.831], [3.682, 5.298, 8.202], [0.218, 3.483, 5.427], [10.279, 6.094, 5.738], [7.656, 1.917, 5.5], [3.467, 7.148, 18.634], [2.971, 10.342, 16.073], [4.96, 2.508, 15.385], [3.277, 2.457, 10.383], [0.621, 7.326, 6.36], [3.877, 5.449, 9.814], [6.479, 8.952, 10.723], [5.218, 9.848, 10.338], [1.806, 4.642, 17.116], [2.228, 7.192, 6.15], [3.606, 10.222, 14.594], [4.264, 2.882, 6.311], [7.805, 0.562, 6.365], [8.265, 0.832, 7.91], [1.666, 1.867, 13.848], [5.869, 3.096, 9.948], [6.872, 5.395, 9.017], [6.435, 10.212, 6.361], [4.238, 3.925, 7.568], [2.777, 5.88, 10.932], [4.31, 6.599, 7.449], [1.458, 6.398, 10.168], [3.308, 7.849, 7.159], [2.0, 3.062, 11.147], [1.122, 7.811, 9.288], [0.47, 1.332, 14.748], [7.058, 3.302, 6.048], [8.036, 9.17, 11.17], [3.338, 6.793, 12.119], [5.545, 3.432, 5.432], [0.199, 7.421, 7.945], [9.86, 1.166, 9.946], [9.785, 7.274, 19.83], [7.108, 2.253, 17.63], [4.178, 3.813, 22.047], [0.296, 3.816, 23.522], [5.819, 9.25, 19.419], [3.365, 0.15, 17.995], [5.593, 5.568, 21.564], [3.063, 5.562, 21.759], [2.738, 0.311, 23.57], [9.709, 9.186, 17.581], [6.841, 2.062, 23.148], [0.435, 5.549, 19.367], [8.315, 5.563, 21.76], [6.842, 9.061, 23.148], [7.304, 7.754, 15.785], [9.906, 0.412, 19.905], [4.457, 2.081, 17.94], [7.987, 7.311, 23.572], [5.546, 3.816, 23.52], [5.59, 2.066, 21.562], [3.071, 3.592, 18.298], [1.592, 9.06, 23.149], [3.174, 8.892, 13.746], [9.618, 3.82, 19.873], [1.592, 5.562, 23.15], [4.179, 7.313, 22.049], [9.631, 5.438, 17.827], [5.561, 10.321, 17.629], [1.592, 2.062, 23.148], [0.296, 0.315, 23.521], [7.001, 0.268, 19.764], [9.429, 3.813, 22.048], [9.428, 7.314, 22.048], [0.296, 7.317, 23.524], [0.341, 2.066, 21.564], [6.96, 3.796, 19.696], [5.245, 10.307, 14.714], [1.748, 5.083, 15.194], [5.818, 5.539, 19.392], [3.064, 9.062, 21.76], [1.861, 9.784, 18.938], [8.306, 3.824, 18.189], [7.988, 0.311, 23.57], [1.654, 3.896, 19.691], [6.078, 1.134, 16.229], [4.419, 3.935, 19.834], [2.737, 7.309, 23.572], [3.064, 2.064, 21.759], [6.808, 7.486, 19.127], [8.314, 9.063, 21.76], [4.578, 3.855, 14.1], [2.738, 3.812, 23.573], [4.977, 3.012, 12.362], [9.428, 0.313, 22.046], [3.006, 0.97, 13.754], [5.925, 1.92, 19.428], [1.997, 1.811, 18.253], [4.177, 0.313, 22.047], [5.546, 0.317, 23.52], [0.343, 5.567, 21.565], [8.314, 2.064, 21.758], [5.545, 7.316, 23.523], [0.149, 9.134, 19.383], [0.342, 9.066, 21.564], [4.37, 0.291, 19.912], [3.618, 5.58, 14.925], [6.843, 5.562, 23.149], [5.593, 9.066, 21.565], [1.896, 6.902, 18.905], [6.946, 5.34, 17.603], [7.988, 3.812, 23.572], [0.389, 2.166, 19.428], [3.991, 8.51, 17.972], [8.404, 7.295, 17.595], [5.6, 6.399, 15.746], [6.16, 4.855, 14.513], [9.33, 3.013, 11.975], [0.242, 7.547, 12.333], [4.376, 7.163, 19.999], [7.096, 9.105, 14.026], [0.427, 6.128, 14.246], [7.377, 1.93, 12.556], [9.859, 4.77, 13.033], [4.241, 5.827, 17.922], [7.794, 0.44, 15.426], [9.765, 2.344, 17.737], [9.713, 0.634, 16.354], [7.697, 6.389, 10.611]]}, "structure_after_r2SCAN": {"cell_angstrom": [10.5, 10.5, 29.0], "elements": "O Si Si O O Si Si O O Si O O Si O O O O O Si O O O O O O O O O Si O O Si O O O Si Si O O O Si O O O Si O O Si O O Si Si Si O Si O O O O Si O O Si Si Si O Si Si O O O O O O Hf O Hf Hf O O O O Hf Hf O Hf O O O O O O Hf Hf O O Hf Hf O O Hf O O Hf Hf O O O O Hf Hf O O Hf O O Hf O O O O O Hf O O Hf O Hf O Hf O O O O Hf O O O Hf O O O O Hf O Dy Dy O O Ag O Dy O Ag Ag O O O Dy Ag", "tags": "0111010000010110100011110101010100000000111101111010001110010101110110011122112221212211122212112211221222211112112111221212121112222212112211211111111111111111", "positions_angstrom": [[0.079, 10.281, 7.779], [9.532, 2.622, 10.473], [4.069, 8.073, 12.477], [0.718, 3.407, 9.953], [1.404, 2.57, 7.575], [6.946, 3.675, 9.102], [5.028, 10.358, 7.143], [2.867, 2.865, 5.465], [10.083, 4.404, 7.799], [9.795, 4.608, 6.187], [2.537, 8.238, 8.548], [8.465, 3.297, 9.545], [1.362, 2.436, 5.954], [8.374, 7.9, 12.026], [4.907, 0.648, 11.114], [9.0, 10.304, 5.62], [8.685, 9.314, 9.578], [5.268, 10.115, 8.722], [1.043, 3.939, 8.375], [8.203, 4.44, 5.836], [8.214, 10.416, 12.155], [5.409, 7.775, 13.341], [1.251, 2.113, 12.124], [0.611, 8.802, 10.387], [4.459, 1.349, 6.84], [2.089, 3.35, 14.303], [0.972, 0.906, 5.563], [4.094, 8.74, 10.981], [0.024, 10.211, 6.142], [2.341, 4.463, 11.717], [4.045, 9.175, 6.61], [4.753, 2.218, 10.804], [6.815, 3.069, 7.619], [0.403, 8.743, 5.62], [2.076, 5.134, 7.98], [9.358, 0.05, 8.831], [3.682, 5.298, 8.202], [0.218, 3.483, 5.427], [10.279, 6.094, 5.738], [7.656, 1.917, 5.5], [3.573, 7.291, 18.255], [3.099, 10.446, 15.757], [4.971, 2.653, 15.101], [3.214, 2.462, 10.248], [0.621, 7.326, 6.36], [3.857, 5.433, 9.815], [6.511, 9.073, 10.791], [5.162, 9.768, 10.303], [1.773, 4.923, 16.998], [2.228, 7.192, 6.15], [3.67, 10.338, 14.262], [4.264, 2.882, 6.311], [7.805, 0.562, 6.365], [8.265, 0.832, 7.91], [1.638, 1.875, 13.704], [5.929, 2.626, 9.832], [6.655, 5.198, 9.339], [6.435, 10.212, 6.361], [4.238, 3.925, 7.568], [2.744, 5.846, 10.915], [4.31, 6.599, 7.449], [1.442, 6.406, 10.166], [3.308, 7.849, 7.159], [1.96, 3.039, 11.06], [1.121, 7.82, 9.276], [0.513, 1.179, 14.565], [7.058, 3.302, 6.048], [8.11, 9.211, 11.086], [3.31, 6.673, 12.165], [5.545, 3.432, 5.432], [0.199, 7.421, 7.945], [9.855, 1.136, 9.972], [9.924, 7.32, 19.397], [7.271, 2.305, 17.195], [4.326, 3.908, 21.627], [0.444, 3.911, 23.102], [5.925, 9.314, 19.008], [3.477, 0.323, 17.642], [5.742, 5.663, 21.144], [3.212, 5.658, 21.339], [2.886, 0.407, 23.15], [9.819, 9.216, 17.22], [6.99, 2.157, 22.728], [0.598, 5.613, 18.868], [8.463, 5.658, 21.34], [6.991, 9.156, 22.728], [7.364, 7.854, 15.47], [10.046, 0.486, 19.477], [4.598, 2.224, 17.613], [8.135, 7.406, 23.151], [5.695, 3.911, 23.1], [5.739, 2.161, 21.142], [3.203, 3.747, 17.962], [1.741, 9.156, 22.729], [3.168, 8.996, 13.483], [9.764, 3.918, 19.445], [1.741, 5.657, 22.73], [4.328, 7.408, 21.629], [9.712, 5.506, 17.377], [5.675, 10.479, 17.267], [1.741, 2.157, 22.728], [0.445, 0.411, 23.101], [7.157, 0.313, 19.343], [9.578, 3.908, 21.628], [9.577, 7.41, 21.628], [0.444, 7.412, 23.104], [0.49, 2.162, 21.144], [7.089, 3.866, 19.289], [5.3, 10.432, 14.319], [1.686, 5.166, 15.019], [5.944, 5.631, 18.98], [3.213, 9.157, 21.34], [1.972, 9.985, 18.576], [8.424, 3.905, 17.783], [8.136, 0.407, 23.15], [1.804, 3.974, 19.369], [6.134, 1.245, 15.83], [4.539, 4.085, 19.451], [2.886, 7.405, 23.152], [3.212, 2.16, 21.338], [6.935, 7.563, 18.743], [8.462, 9.158, 21.34], [4.527, 3.978, 13.824], [2.887, 3.907, 23.153], [4.965, 3.043, 12.159], [9.576, 0.409, 21.626], [3.048, 1.108, 13.484], [6.098, 1.961, 19.016], [2.139, 1.983, 17.831], [4.326, 0.409, 21.627], [5.694, 0.412, 23.1], [0.492, 5.662, 21.145], [8.463, 2.159, 21.338], [5.694, 7.411, 23.103], [0.316, 9.181, 18.98], [0.491, 9.161, 21.144], [4.523, 0.39, 19.523], [3.564, 5.612, 14.755], [6.991, 5.657, 22.729], [5.741, 9.161, 21.145], [1.996, 7.146, 18.573], [7.025, 5.415, 17.207], [8.137, 3.907, 23.152], [0.528, 2.248, 19.014], [4.127, 8.651, 17.61], [8.518, 7.358, 17.213], [5.626, 6.531, 15.376], [6.126, 4.962, 14.133], [9.308, 3.057, 11.976], [0.342, 7.724, 12.33], [4.518, 7.279, 19.593], [7.138, 9.165, 13.736], [0.387, 6.265, 14.126], [7.308, 1.966, 12.514], [9.751, 4.966, 12.838], [4.307, 5.952, 17.542], [7.813, 0.504, 15.034], [9.908, 2.462, 17.344], [9.657, 0.659, 16.1], [7.582, 6.299, 10.822]]}, "notes_on_the_results": {"known_limit": "Where our DFT code holds a lanthanide's 4f shell in the core, it uses pslibrary's PAW files with an added f projector. That projector was set by agreement with VASP, so a repeat in VASP isn't wholly independent. "}, "run_times": ["melt and quench of 2 cells with the learned potential PET-MAD, 64 runs (160 atoms): 2,062 to 4,887 s each on 4 vCPUs (AMD EPYC, Intel Xeon).", "r²SCAN relaxation in our DFT code, 120 runs (160 atoms): 135 to 909 s each on 16 vCPUs (AMD EPYC, Intel Xeon).", "HSE06 single point in our DFT code, 3 runs (160 atoms): 547 to 818 s each on 16 vCPUs (AMD EPYC)."]}